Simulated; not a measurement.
{"formula": "Nb6RhC4", "space_group": "Cmcm", "property": "relaxed structure and formation energy", "method": {"name": "r²SCAN", "program": "dft", "known_error": "On alloys and other crystals with few anions or none in our tests, it missed measured formation enthalpies by 0.05 eV per atom and volumes by 1.5% on average. Its competing phases and elements may have used any of our builds. Put on one zero, their energies agreed within 0.13 meV per atom in nine of ten, but about one magnetic run in fifty ended in another state."}, "notes": ["A learned potential took the relaxation's first steps, and DFT finished it. No distortion of lower symmetry was looked for, except any that an order of spins or orbitals brings, so the crystal may be unstable against one.", "The hull is built from a list of measured and predicted phases of these elements, in the same method. Most of those were relaxed by a learned potential and then loosely by DFT, which in a few left the potential's cell as it was.", "In our tests the cohesive energies of 22 transition metals missed by 0.4 eV per atom on average, and a compound carries its elements' errors in proportion.", "The states at the Fermi level are averaged over about 0.1 eV.", "A label such as Nb1 counts that element's sites, in the structure's order.", "The formation energy is relative to bcc Nb, fcc Rh and graphite.", "Our list of phases has no other structure of this formula, so none was compared."], "structure": {"cell": {"a": 3.182, "b": 10.759, "c": 16.711}, "sites": [["Nb", "4a", 0, 0, 0], ["Nb", "4c", 0, 0.1451, 0.25], ["Nb", "8f", 0, 0.2794, 0.5779], ["Nb", "8f", 0, 0.4601, 0.1499], ["Rh", "4c", 0, 0.8328, 0.25], ["C", "8f", 0, 0.0908, 0.123], ["C", "8f", 0, 0.3619, 0.0399]], "relaxed_in": "r²SCAN", "before_relaxation": {"source": "a calculated one from the Alexandria database", "space_group": "Cmcm", "cell": {"a": 3.204, "b": 10.806, "c": 16.833}, "sites": [["Nb", "4a", 0, 0, 0], ["Nb", "4c", 0, 0.1434, 0.25], ["Nb", "8f", 0, 0.2793, 0.5777], ["Nb", "8f", 0, 0.46, 0.1499], ["Rh", "4c", 0, 0.8317, 0.25], ["C", "8f", 0, 0.0907, 0.123], ["C", "8f", 0, 0.362, 0.0396]]}}, "values": {"formation_energy_eV_per_atom": -0.624, "energy_above_hull_meV_per_atom": 31, "cohesive_energy_eV_per_atom": 7.4, "band_gap_eV": 0.0, "states_at_fermi_level_per_eV_per_atom": 0.4, "unenhanced_sommerfeld_coefficient_mJ_per_K2_per_mol_of_atoms": 0.94, "density_g_per_cm3": 8.22, "volume_Å3_per_atom": 13.0, "magnetic_order": "none", "dimensions_of_bonding": 3, "is_polar": false, "nearest_neighbours_Å": {"Nb–C": 2.12, "Nb–Rh": 2.57}, "neighbours": {"Nb1": "6 C at 2.28 Å and 12 Nb at 3.00 to 3.28 Å [NbC₆ octahedron]", "Nb2": "2 C at 2.20 Å (149° apart), 2 Rh at 2.57 Å and 10 Nb (4 at 3.05, 2 at 3.18 and 4 at 3.39 Å) [1 more Rh at 3.36 Å]", "Nb3": "5 C (1 at 2.16, 2 at 2.25 and 2 at 2.29 Å), 12 Nb at 3.05 to 3.39 Å and 1 Rh at 3.12 Å", "Nb4": "3 C (1 at 2.12 and 2 at 2.17 Å), 2 Rh at 2.68 Å and 10 Nb at 3.00 to 3.35 Å", "Rh": "8 Nb (2 at 2.57, 4 at 2.68 and 2 at 3.12 Å)", "C1 and C2": "6 Nb at 2.12 to 2.29 Å"}, "shortest_distances_of_other_pairs_Å": {"Rh–Rh": 3.18}, "lowest_mixture_of_other_formulas": [{"formula": "Nb6C5", "space_group": "P3_112", "share_of_atoms": 0.583, "formation_energy_eV_per_atom": -0.702, "structure_is_by_analogy": true}, {"formula": "Nb2C", "space_group": "Pnma", "share_of_atoms": 0.295, "formation_energy_eV_per_atom": -0.591, "structure_is_from": "the Materials Project"}, {"formula": "NbRh3", "space_group": "P6_3/mmc", "share_of_atoms": 0.121, "formation_energy_eV_per_atom": -0.582, "structure_is_from": "the Materials Project"}], "energy_above_that_mixture_meV_per_atom": 31}, "notes_on_the_results": {"notes": ["Through its 2 to 6 C, each Nb shares edges with 0 to 12 Nb, and corners with 6 to 10 Nb (Nb–C–Nb 88 to 179°). That count leaves out Rh.", "No lower state came from starting with parallel or opposed spins."]}, "run_times": {"relaxation_and_ground_state": ["The learned potential PET-MAD, first guess at the structure, which DFT may not use (22 atoms): 9 s on 4 vCPUs (AMD EPYC).", "r²SCAN single point (22 atoms, 40 k-points, spin-polarised): 22 s on 4 vCPUs (AMD EPYC).", "r²SCAN single point, 9 runs: from 8 s (22 atoms, 160 k-points, light settings) to 53 s (44 atoms, 80 k-points, spin-polarised, light settings) on 16 vCPUs, summing to 4.1 min.", "r²SCAN relaxation (22 atoms, 160 k-points, 6 steps): 20 s on 16 vCPUs (Intel Xeon).", "r²SCAN single point with band energies (22 atoms, 160 k-points, bands at 164 k-points): 20 s on 16 vCPUs (Intel Xeon).", "Together these used 78 vCPU-minutes."]}}